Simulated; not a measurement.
{"step": "CHCHCCHCHC* → CHCHCCH* + CHC*", "face": "Rh(100)", "about": "Part of a network of reactions for the thermal atomic layer deposition of Rh on itself. The slab was cut from the crystal at rev-vdW-DF2's lattice (a = 3.811 Å), and is 7.6 Å thick, with its lowest 60% of atoms held. In rev-vdW-DF2 its surface energy is 14% above that of the lowest face that was tried, (111). In rev-vdW-DF2's tests of this slab with Cl, CO and an adatom, a finer k-mesh than the energies' moved an energy of adsorption by up to 0.01 eV (0.6%), a wider cell (where the site was the same) by 0.007 eV (0.4%), and more held layers by 0.02 eV (1.1%), where the percentages are of those energies' mean size.", "method": "Plane-wave PAW DFT in our DFT code. rev-vdW-DF2 made the structures and vibrations, from starts that learned potentials proposed, and r²SCAN+rVV10, optB88-vdW and RPBE are single points on those structures. optB88-vdW is close kin to rev-vdW-DF2, so their agreement shows little, and RPBE has no dispersion, so it binds large fragments too weakly. A star marks what is adsorbed. Each fragment is alone in its cell on a clean face, where a film that grows is crowded and rough. Energies are electronic, with no zero-point energy unless they say so. The slab is Rh80, with its lowest 48 atoms held, in a cell of 1.16 nm² by 25 Å, with a dipole correction. Its k-mesh is 2×2 shifted for structures and 3×3 for energies, which are extrapolated from a Gaussian smearing of 0.2 eV. Each energy had a search for lower electronic states. rev-vdW-DF2's also tested for a magnet, and the other methods have spin only where it found one. Wavenumbers are with the slab held still, so by the reduced mass the stretch of a bond to one of its atoms is too low, by up to about half where that atom is much the lighter. Reactants and products are each at their lowest found, and apart, from runs that aren't among those timed here. Atoms count as bonded within 1.22 times the sum of their covalent radii plus 0.1 Å, and hollows of different stacking aren't told apart.", "search": "The learned potential PET-MAD began 18 scans and 40 guesses with the bonds half made, and refined the lowest, which it also tried at 24 other places. Another learned potential climbed from 32 copies of the lowest tops. DFT tried 2 of the lowest paths, and a lower one may exist. Moves between sites and conformers are taken to be faster than the step. One calculator jumped between all these structures, which is the likely cause of any warning on its trajectory's energy.", "known_errors": ["Against 15 barriers of small molecules on Ru, Rh, Ir and NiAl, derived from measurements (three are those of functionals that match molecular beams, one of them RPBE), the mean absolute error was 0.41 eV (46% of the mean size) in rev-vdW-DF2, 0.50 (55%) in r²SCAN+rVV10, 0.35 (39%) in optB88-vdW and 0.16 (18%) in RPBE. On average rev-vdW-DF2 put the 7 from the gas 0.56 eV (77%) too low, the 5 splittings on the surface 0.29 eV (31%) too low and the 3 recombinations 0.28 eV (22%) too high. In rev-vdW-DF2, 29 differences between them of over 0.2 eV (0.87 on average) were 58% off, and 86% had the right sign. So rev-vdW-DF2 missed our pass mark (0.2 eV and 25%, with differences under 50% off and 85% right in sign). RPBE met it. Trends between faces are barely tested. No measured case had a halogen, a precursor or a large ligand, or was on Mo or a silicide.", "A random 162 steps were searched again on PET-MAD alone, about three times as hard and from another seed. In rev-vdW-DF2 its top was over 0.1 eV lower (about 14% of a typical barrier) in 24, and that much higher in 11. Only 10 of the lower ones were converged saddles that lead to the products, and those were at most 0.5 eV lower.", "As a test of the program alone, VASP made r²SCAN+rVV10 single points on the same structures for 1099 steps of smaller fragments without spin. Its barriers differed from our DFT code's by a mean 0.004 eV (0.6% of their mean size), and by at most 0.03."], "outcome": "The top is a saddle that was converged on DFT's forces, with a negative curvature along its mode. DFT relaxations from its two sides gave the structures before and after it. Those could stop at 0.05 eV/Å, so either may be a shelf and no true minimum.", "top_above_the_reactants_eV": {"rev-vdW-DF2": 1.04, "r²SCAN+rVV10": 1.0, "optB88-vdW": 1.1, "RPBE": 1.14, "range": "0.14 eV, 13% of their mean size (0.10 eV without RPBE)"}, "reaction_energy_eV": {"rev-vdW-DF2": -0.14, "r²SCAN+rVV10": -0.25, "optB88-vdW": -0.12, "RPBE": -0.1, "range": "0.15 eV, 98% of their mean size (0.13 eV without RPBE)", "signs": "agree"}, "rates": {"about": "By transition-state theory, at kT/h over the highest in free energy of the top and the two sides, with no tunnelling, diffusion or count of equivalent paths. Where two fragments meet, a constant is per site, and is to be multiplied by both coverages. The adsorbate's atoms vibrate harmonically on a rigid slab, with imaginary modes and those under 50 cm⁻¹ raised to that, which understates the entropy of what is loosely bound.", "°C": [200, 300, 400], "forward": {"rev-vdW-DF2_zero_point_change_to_the_top_eV": -0.09, "rev-vdW-DF2_prefactor_over_the_top_at_300_°C_per_s": "8.0e+12", "log10_rate_constant_per_s": {"rev-vdW-DF2": [2.6, 4.5, 5.8], "r²SCAN+rVV10": [3.1, 4.9, 6.1], "optB88-vdW": [2.1, 4.0, 5.4], "RPBE": [1.6, 3.6, 5.1], "range": [1.5, 1.3, 1.0], "range_without_RPBE": [1.0, 0.9, 0.7]}}, "backward": {"rev-vdW-DF2_zero_point_change_to_the_top_eV": 0.02, "rev-vdW-DF2_prefactor_over_the_top_at_300_°C_per_s": "3.5e+12", "log10_rate_constant_per_s": {"rev-vdW-DF2": [-0.3, 1.9, 3.5], "r²SCAN+rVV10": [-1.0, 1.4, 3.0], "optB88-vdW": [-0.6, 1.7, 3.3], "RPBE": [-0.9, 1.4, 3.1], "range": [0.7, 0.5, 0.5], "range_without_RPBE": [0.7, 0.5, 0.5]}}}, "in_rev-vdW-DF2": {"apart": {"CHCHCCHCHC*": "C to 4 Rh; C to 1 Rh (×3); C to 2 Rh (×2)", "CHCHCCH*": "C to 2 Rh (×3); C to 1 Rh", "CHC*": "C to 4 Rh; C to 2 Rh"}, "along_the_path": {"before": {"eV_against_the_top_on_the_structures_mesh": -0.7, "parting_C2–C4_Å": 1.51, "bonded": "C to 4 Rh; C to 1 Rh (×3); C to 2 Rh (×2)"}, "top": {"eV_against_the_top_on_the_structures_mesh": 0.0, "parting_C2–C4_Å": 1.95, "bonded": "C to 4 Rh; C to 2 Rh (×4); C to 1 Rh"}, "after": {"eV_against_the_top_on_the_structures_mesh": -0.34, "parting_C2–C4_Å": 2.57, "bonded": "C to 4 Rh; C to 2 Rh (×4)"}}, "at_the_top": {"bonds_to_the_slab_Å": {"C1–Rh(s)": [2.03, 2.05, 2.17, 2.23], "C2–Rh(s)": [2.06, 2.2], "C4–Rh(s)": [2.09, 2.19], "C6–Rh(s)": [2.01, 2.06], "C7–Rh(s)": [2.44], "C9–Rh(s)": [2.03, 2.1]}, "own_bonds_Å": {"C1–C2": 1.4, "C4–C6": 1.44, "C6–C7": 1.44, "C7–C9": 1.43}, "bader_charge_e": -0.94, "bader_charges_e": {"C1": -0.36, "C2": -0.19, "C4": -0.18, "C6": -0.19, "C7": -0.06, "C9": -0.22}, "work_function_eV": {"clean": 5.37, "with_it": 4.72}, "d_band_centre_of_the_bonded_atoms_when_clean_eV": -1.69, "largest_move_of_a_slab_atom_Å": 0.21, "wavenumbers_cm-1": "318i 198 221 293 337 349 365 393 399 441 477 520 559 612 695 716 831 860 965 983 1088 1131 1163 1182 1210 1341 2960 2970 2981 3051", "structure_Å": "C1 0.00 0.00 0.97; C2 -1.18 -0.18 1.70; H3 -1.25 -0.41 2.77; C4 -2.83 0.86 1.70; H5 -2.79 1.50 2.60; C6 -3.98 0.01 1.49; C7 -5.24 0.46 2.03; H8 -5.21 1.13 2.90; C9 -6.52 -0.02 1.61; H10 -7.33 0.05 2.35; Rh(s) 1.21 1.35 0.06; Rh(s) 1.24 -1.35 0.06; Rh(s) -1.47 1.40 0.20; Rh(s) -1.47 -1.41 0.07; Rh(s) -4.18 1.52 0.10; Rh(s) -4.12 -1.39 0.05; Rh(s) -6.87 1.37 0.07; Rh(s) -6.82 -1.33 0.09"}}, "run_times": ["a search for a fragment's poses with the learned potential PET-MAD (90 atoms): 1,191 s on 16 vCPUs (Intel Xeon).", "a search for a step's saddles with the learned potential PET-MAD (90 atoms): 760 s on 16 vCPUs (Intel Xeon).", "rev-vdW-DF2 search for a saddle and its ends in our DFT code, with the learned potential PET-MAD choosing the steps (90 atoms): 970 s on 16 vCPUs (Intel Xeon).", "rev-vdW-DF2 relaxation of a slab in our DFT code (80 atoms): 67 s on 16 vCPUs (Intel Xeon).", "rev-vdW-DF2 single point on a slab in our DFT code, with a search for lower electronic states, 3 runs (80 to 90 atoms): 36 to 666 s each on 16 vCPUs (AMD EPYC, Intel Xeon).", "r²SCAN+rVV10 single point on a slab in our DFT code, with a search for lower electronic states, 2 runs (80 to 90 atoms): 157 to 269 s each on 16 vCPUs (AMD EPYC).", "optB88-vdW single point on a slab in our DFT code, with a search for lower electronic states, 2 runs (80 to 90 atoms): 60 to 129 s each on 16 vCPUs (AMD EPYC, Intel Xeon).", "RPBE single point on a slab in our DFT code, with a search for lower electronic states, 2 runs (80 to 90 atoms): 41 to 153 s each on 16 vCPUs (AMD EPYC, Intel Xeon).", "searches for saddles and their ends with a learned potential, and not DFT (90 atoms): 19 s on one shared H100.", "rev-vdW-DF2 force constants of an adsorbate by finite differences in our DFT code, 2 runs (90 atoms): 1,007 to 1,120 s each on 16 vCPUs (AMD EPYC, Intel Xeon)."]}